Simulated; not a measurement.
{"formula": "Cs2KScF6", "space_group": "Fm-3m", "property": "band gap", "method": {"name": "HSE06, without phonons or spin–orbit coupling, but for the values that name the coupling", "program": "dft"}, "values": {"band_gap_eV": 9.17, "gap_type": "direct", "valence_top_at": "Γ", "conduction_bottom_at": "Γ", "least_direct_gap_eV": 9.17, "band_gap_with_spin_orbit_eV": 9.15}, "structure": {"cell": {"a": 9.176}, "sites": [["Cs", "8c", 0.25, 0.25, 0.25], ["K", "4a", 0, 0, 0], ["Sc", "4b", 0.5, 0.5, 0.5], ["F", "24e", 0.2797, 0, 0]], "relaxed_in": "r²SCAN", "starting_structure": "a calculated one from the Materials Project"}, "ground_state": {"method": "r²SCAN", "program": "dft", "energy_above_hull_meV_per_atom": 0, "band_gap_eV": 7.9, "magnetic_order": "none"}, "notes_on_the_results": {"notes": ["The gap with spin–orbit coupling is HSE06's, less the 0.02 eV that the coupling takes from the gap in r²SCAN on this structure."], "on_the_method": {"known_error": "In our tests on 19 halides to which it gave over 6 eV, HSE06 was 2 eV narrower than the measured gap on average."}}, "run_times": {"this_property": ["HSE06 single point with band energies (10 atoms, 3×3×3 k-mesh, bands at 3 k-points): 17 s on 16 vCPUs (AMD EPYC).", "r²SCAN+SOC single point with band energies (10 atoms, 4×4×4 k-mesh, with a search for the band edges over many further k-points): 8 s on 16 vCPUs (Intel Xeon).", "Together these used 6.7 vCPU-minutes.", "Of these, the runs added for a study of the band edges with spin–orbit coupling (methods run: r²SCAN+SOC) used 2.1 vCPU-minutes.", "A calculation may also rest on runs that weren't added for it."]}}